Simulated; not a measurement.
{"formula": "PtGe3P2", "space_group": "P1", "property": "spin–orbit splittings at the band edges", "method": {"name": "r²SCAN with spin–orbit coupling", "program": "dft", "known_error": "In our tests on 11 semiconductors with no atom heavier than tellurium, r²SCAN's split-off energies were typically 5% under the measured ones (in Carrier and Wei, arXiv:cond-mat/0403409), while its gaps are usually too narrow, and its spin splittings have had only one test against measurement (Sakano et al., arXiv:1205.3005)."}, "notes": ["The bands, and so the gap, were made self-consistent with spin–orbit coupling, with no atom moved.", "Coordinates of k are in the reciprocal axes of the conventional cell."], "caution": "Some of these results are doubtful; see the notes after them.", "values": {"r²SCAN_gap_without_the_coupling_eV": 0.18, "r²SCAN_gap_with_the_coupling_eV": 0.18, "valence_top_at": "near k = (−0.6, 0.35, 0.21)", "conduction_bottom_at": "Γ", "valence_spin_splitting_meV": 35, "conduction_spin_splitting_meV": 0, "conduction_spin_splitting_coefficient_α_eV_Å": 0.17}, "structure": {"cell": {"a": 5.017, "b": 5.652, "c": 8.308, "alpha": 91.63, "beta": 93.28, "gamma": 108.49}, "sites": [["Pt", "1a", 0, 0, 0], ["Pt", "1a", 0.1477, 0.2831, 0.4434], ["Ge", "1a", 0.2032, 0.7261, 0.8415], ["Ge", "1a", 0.3245, 0.0293, 0.2495], ["Ge", "1a", 0.5024, 0.2961, 0.6769], ["Ge", "1a", 0.7044, 0.6121, 0.1135], ["Ge", "1a", 0.8173, 0.8826, 0.5189], ["Ge", "1a", 0.8197, 0.2447, 0.1978], ["P", "1a", 0.3332, 0.3879, 0.9247], ["P", "1a", 0.4353, 0.6684, 0.3334], ["P", "1a", 0.6516, 0.968, 0.7687], ["P", "1a", 0.9486, 0.5424, 0.6035]], "relaxed_in": "r²SCAN", "starting_structure": "a calculated one from the Alexandria database"}, "ground_state": {"method": "r²SCAN", "program": "dft", "energy_above_hull_meV_per_atom": 81, "magnetic_order": "none"}, "notes_on_the_results": {"notes": ["r²SCAN's gap with the coupling, 0.18 eV, is well under HSE06's with spin–orbit coupling, 0.43, which can make the spin splittings many times too large.", "Without the coupling, neither edge is a threefold level that lies clear of the other bands, so no split-off energy is given.", "Spins at the valence edge: the band's two branches lie 35 meV apart, with their spins roughly along [1 2 1]. The edge is a valley away from the k-points at which time reversal makes them meet, so it has no linear coefficient. Of such points the band comes nearest to the edge at the zone-boundary point k = (0.5, −0.5, 0), 162 meV lower, near which its branches part by 2αk, with α of 0.12 eV Å along [3 −2 3], 0.06 roughly along [2 3 0], and next to nothing at right angles to both.", "Spins at the conduction edge: the band's two branches lie within 1 meV of each other. Near Γ they part by 2αk, with a linear coefficient α of 0.17 eV Å roughly along [1 −1 0], 0.06 roughly along [0 0 1], and next to nothing at right angles to both. The spins mix Rashba's pattern with a radial one. Their component along any one axis makes up at most 88% of their squared length, with each direction of k weighted by its splitting squared. Rashba's pattern makes up 24% of the spins' squared length, with the same weights.", "The remaining notes are on the crystal's structure and ground state.", "In r²SCAN, a gap as narrow as this crystal's is often half the real one, or less."]}, "run_times": {"this_property": ["r²SCAN+SOC single point with band energies (12 atoms, 80 k-points, with a search for the band edges over many further k-points): 66 s on 16 vCPUs (AMD EPYC)."]}}